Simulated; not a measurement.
{"formula": "Cu2HgSiSe3S", "space_group": "Cm", "property": "lattice thermal conductivity", "of": {"temperature_K": 600}, "method": {"name": "the phonons' Boltzmann equation with three-phonon, four-phonon and isotope scattering, and wave-like tunnelling between branches, on forces from r²SCAN", "program": "The DFT code, phono3py 4.13 and FourPhonon 1.3, with our own scripts for the force constants", "known_error": "In our tests near 300 K, some in PBEsol, crystals that were too anharmonic for this method or had imaginary modes came out at 0.3 to 4 times the measured value."}, "notes": ["Se and S are ordered here on sites with like surroundings, over which a real sample may mix them at random. The conductivity is the ordered model's. Scattering by disorder is left out, so the disordered alloy's may be several times lower, above all where it mixes unlike masses.", "An element's sites are numbered in the order in which the structure lists them.", "Wavevectors q are in the reciprocal axes of the conventional cell.", "The values leave out spin–orbit coupling.", "The remaining notes are on the crystal's structure and ground state.", "r²SCAN puts Cu's and Ag's filled d levels too high, so such a compound's gap is typically 0.6 to 1.1 eV too narrow, and can close."], "caution": "Some of these results are doubtful; see the notes after them.", "values": {"conductivity_W_per_m_K": null}, "structure": {"cell": {"a": 8.026, "b": 8.051, "c": 6.669, "beta": 126.51}, "sites": [["Cu", "4b", 0, 0.2351, 0], ["Hg", "2a", 0.501, 0, 0.4883], ["Si", "2a", 1.0006, 0, 0.4774], ["Se", "2a", 0.6435, 0, 0.2122], ["Se", "4b", 0.1289, 0.2204, 0.7511], ["S", "2a", 0.0912, 0, 0.2314]], "relaxed_in": "r²SCAN", "starting_structure": "a calculated one from the Open Quantum Materials Database"}, "ground_state": {"method": "r²SCAN", "program": "dft", "energy_above_hull_meV_per_atom": 11, "magnetic_order": "none"}, "notes_on_the_results": {"notes": ["The conductivity isn't settled, since in displacements as large as thermal motion's at 600 K the cubic forces are 31.9% of the harmonic ones, and we trust force constants of the lattice at rest only up to 30%. The fitted force constants give no imaginary phonon.", "Its phonons' widths are on average 10.2% of their frequencies, where we trust this perturbation theory only up to 8%. Without four-phonon scattering, whose calculated rates are unsure once they are so high, the mean width would be 6.4%. The solution itself came to 0.61 W/(m K), as a mean over directions. That and the figures below may be far off, and count as no values. In our tests, crystals that were too anharmonic mostly came out at 0.4 to 0.9 times their measured conductivities, but CuI at 4 times. The force constants were fitted to the forces in 178 randomly displaced supercells, with Born charges found by perturbation theory with r²SCAN.", "By direction, the solution came to 0.67 W/(m K) along a, 0.65 along b and 0.58 along c, and its principal values are 0.50, 0.65 and 0.67. The lowest lies 5° from the normal to a and b.", "The heat capacity is 1.87 MJ/(m³ K). In displacements as large as classical thermal motion's, the cubic forces are 32% of the harmonic ones. The strongest bonds set that figure, which says little of a loosely held atom. Over all the modes, most of which carry little heat, the phonons' widths are on average 10.2% of their frequencies, and would be 6.4% without four-phonon scattering. Four-phonon collisions make 36% of the scattering of those that carry the heat.", "Half of the heat is carried by phonons below 24 cm⁻¹, and nine tenths below 82, in a spectrum that reaches 480 and whose widest gap runs from 286 to 374. Half is carried by free paths of over 19 nm, in modes that hold 0.30% of the heat capacity. Half is carried by phonons that are faster than 1.8 km/s, and half by those that live longer than 9.6 ps. These medians follow whichever modes still carry the heat, so more scattering can raise them.", "By frequency, in steps of 20 cm⁻¹ from zero, the shares of the heat are 41, 27, 12, 8, 6 and 2%, with 4% above 120. By branch, counted from the lowest at each wavevector, the first 6 carry 33, 25, 11, 6, 6 and 4%, and the other 18 together 14%.", "These are the 8 modes with the largest shares of the heat on this mesh of 1,458 wavevectors, each with its number of equivalent wavevectors, its frequency, speed and lifetime, and their joint share: branch 1 at q = (1/9, 1/9, −1/9), ×4, 13 cm⁻¹, 2.1 km/s, 42 ps, 4.3%; branch 2 at q = (0, 1/9, 0), ×2, 12 cm⁻¹, 2.5 km/s, 46 ps, 3.3%; branch 1 at q = (1/9, 0, −1/9), ×2, 10 cm⁻¹, 1.8 km/s, 68 ps, 3.2%; branch 1 at q = (1/9, 0, 0), ×2, 10 cm⁻¹, 1.9 km/s, 59 ps, 3.1%; branch 1 at q = (1/9, 1/9, 0), ×4, 13 cm⁻¹, 2.1 km/s, 31 ps, 3.1%; branch 2 at q = (1/9, 0, −1/9), ×2, 11 cm⁻¹, 1.9 km/s, 48 ps, 2.6%; branch 2 at q = (1/9, 1/9, −1/9), ×4, 18 cm⁻¹, 2.2 km/s, 20 ps, 2.3%; branch 2 at q = (1/9, 0, 0), ×2, 11 cm⁻¹, 1.9 km/s, 45 ps, 2.2%. The modes nearest Γ also stand for the longer waves that the mesh misses, so their shares, and those of the lowest frequencies, depend on the mesh. The four-phonon rates are sampled at random, so the lifetime and share of a mode that is scattered mostly that way can be far off.", "It would be 58% higher without four-phonon scattering, the same with one isotope of each element, and the same by relaxation times, which treat every collision as resisting the flow. Tunnelling between modes gives 27% of it, or 0.16 W/(m K), which is left out of the shares of the heat above. Our own correction for the longest sound waves, which phono3py's mesh samples poorly, gives 12% of the conductivity. In grains of 100 nm, whose walls scatter every phonon, it is 0.50 W/(m K), or 82% as much. Of the heat in those grains, tunnelling aside, half is carried below 29 cm⁻¹ and nine tenths below 88, and the lowest three branches carry 61%. With the bulk crystal's tunnelling, the conductivity within such a grain is 0.54 W/(m K) along a, 0.54 along b and 0.48 along c. Tunnelling isn't calculated again for the mean values without four-phonon scattering, with one isotope of each element and in grains, but is held at 0.16 W/(m K).", "By the fitted force constants, the lowest optical mode at Γ is 34 cm⁻¹, moving the atoms mostly along a, with 53% of its kinetic energy on Hg, 23% on Se (19% on Se2) and 23% on Cu; and the lowest mode of the waves that double the cell, at q = (0, 0, 1/2), is 29 cm⁻¹, moving the atoms mostly along a, with 82% of its kinetic energy on Hg. Under 40 cm⁻¹ the fit can be off by tens of cm⁻¹, and can hide a weak instability.", "At 600 K its phonons are strongly damped. Heat then also shifts their frequencies, which is left out, and can change the value by a third or more.", "A separate calculation of its harmonic spectrum, by frozen waves, found no imaginary mode at its own wavevectors."]}, "run_times": {"this_property": ["Drawing of randomly displaced supercells: 1 s on 4 vCPUs (Intel Xeon).", "r²SCAN single point, 182 runs: from 14 s (24 atoms, 32 k-points) to 96 s (40 atoms, 72 k-points) on 16 vCPUs (AMD EPYC), summing to 91 min.", "r²SCAN DFPT permittivity and Born charges with their ground state (8 atoms, 245 k-points, further k-points of its own for the field's response): 2.2 min on 16 vCPUs (AMD EPYC).", "phono3py and FourPhonon, phonon Boltzmann transport with three-phonon scattering and randomly sampled four-phonon processes, after a fit of force constants to given forces (8 atoms, 1,458 three-phonon q-points): 4.7 min on 16 vCPUs (AMD EPYC).", "Together these used 26 vCPU-hours."]}}